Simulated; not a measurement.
{"formula": "SiO2", "space_group": "Cc", "property": "effective masses", "method": {"name": "r²SCAN without spin–orbit coupling or phonons, as the bare bands' conductivity masses, averaged over each edge's carriers at 300 K", "program": "The DFT code and BoltzTraP2 26.3.1", "known_error": "We have no test on bands as narrow as its holes', whose masses depend strongly on the functional, and whose real carriers often hop as small polarons, while in our tests the electrons' masses of 12 semiconductors were 8% off HSE06's."}, "notes": ["A carrier's mass is the harmonic mean over directions.", "The distance to the next band is the least at one k-point, among the states within 0.1 eV of the edge.", "A density-of-states mass gives the effective density of states at 300 K, and can lie under the conductivity mass where a band isn't parabolic.", "The remaining notes are on the crystal's structure and ground state.", "A real form can lie above another if it is made at high pressure or temperature. DFT can also misrank two forms, as r²SCAN puts rutile above anatase, and hcp Co above bcc.", "The gap in r²SCAN is typically 20 to 30% too narrow, by our tests."], "caution": "The crystal's structure or ground state is in some doubt; see the notes after the results.", "values": {"electron_mass_mₑ": 0.56, "electron_masses_by_direction_mₑ": {"at 16° from [101]": 0.55, "along b": 0.56, "along [10−1]": 0.56}, "electron_density_of_states_mass_mₑ": 0.55, "effective_density_of_conduction_states_at_300_K_per_cm3": 1e+19, "conduction_bottom_at": "Γ", "distance_to_the_next_conduction_band_eV": 0.07, "hole_mass_mₑ": 6.2, "hole_masses_by_direction_mₑ": {"at 9° from a": 3.8, "at 9° from the normal to the ab plane": 8.7, "along b": 9.4}, "hole_density_of_states_mass_mₑ": 4.4, "effective_density_of_valence_states_at_300_K_per_cm3": 2.3e+20, "valence_top_at": "Γ", "distance_to_the_next_valence_band_eV": 0.0}, "measured": ["Measured on SiO2 (amorphous): electron mass 0.5 m_e (film, tunnelling effective mass, thermally grown thin oxide, Fowler-Nordheim tunnelling)."], "structure": {"cell": {"a": 18.546, "b": 5.013, "c": 23.824, "beta": 105.89}, "sites": [["Si", "4a", 0, 0.0393, 0], ["Si", "4a", 0.0224, 0.4466, 0.2408], ["Si", "4a", 0.0267, 0.0542, 0.8155], ["Si", "4a", 0.0955, 0.4615, 0.5345], ["Si", "4a", 0.1437, 0.4416, 0.6708], ["Si", "4a", 0.1815, 0.0621, 0.3987], ["Si", "4a", 0.2242, 0.4374, 0.9765], ["Si", "4a", 0.2432, 0.0587, 0.1988], ["Si", "4a", 0.2998, 0.0404, 0.8334], ["Si", "4a", 0.3724, 0.0477, 0.6404], ["Si", "4a", 0.38, 0.4524, 0.0666], ["Si", "4a", 0.3951, 0.4584, 0.3727], ["O", "4a", 0.0314, 0.141, 0.2627], ["O", "4a", 0.0312, 0.3386, -0.0017], ["O", "4a", 0.0351, 0.3594, 0.7967], ["O", "4a", 0.0709, 0.1607, 0.514], ["O", "4a", 0.084, 0.4943, 0.7068], ["O", "4a", 0.0926, 0.0101, 0.3739], ["O", "4a", 0.1037, 0.4986, 0.6029], ["O", "4a", 0.1751, 0.4761, 0.0224], ["O", "4a", 0.1711, 0.1354, 0.6801], ["O", "4a", 0.1957, 0.3652, 0.4215], ["O", "4a", 0.2167, 0.1345, 0.9529], ["O", "4a", 0.2153, 0.3647, 0.194], ["O", "4a", 0.2201, 0.0163, 0.3463], ["O", "4a", 0.2916, 0.0007, 0.7649], ["O", "4a", 0.2943, 0.0117, 0.155], ["O", "4a", 0.3108, 0.4981, 0.0093], ["O", "4a", 0.3245, 0.3426, 0.8523], ["O", "4a", 0.3637, 0.1575, 0.371], ["O", "4a", 0.3732, 0.3522, 0.6187], ["O", "4a", 0.3807, 0.1479, 0.0887], ["O", "4a", 0.4398, -0.0013, 0.1985], ["O", "4a", 0.4428, 0.469, 0.9379], ["O", "4a", 0.4469, 0.4888, 0.3287], ["O", "4a", 0.4573, 0.4875, 0.5503]], "relaxed_in": "r²SCAN", "starting_structure": "a measured one from the Crystallography Open Database"}, "ground_state": {"method": "r²SCAN", "program": "dft", "energy_above_hull_meV_per_atom": 7, "magnetic_order": "none"}, "notes_on_the_results": {"notes": ["The remaining notes are on the crystal's structure and ground state.", "The crystal lies 7 meV per atom above another structure of this formula, a measured one (COD 9005017) in space group P3_221."]}, "run_times": {"this_property": ["r²SCAN single point with band energies, 6 runs (72 atoms, 12 k-points): from 34 s (bands at 22 k-points) to 6.1 min (bands at 320 k-points) on 16 vCPUs (AMD EPYC), summing to 18 min.", "BoltzTraP2, band interpolation and Boltzmann transport (72 atoms, 20 bands, 388 irreducible k-points): 11 s on 4 vCPUs (Intel Xeon).", "Together these used 4.9 vCPU-hours."]}}